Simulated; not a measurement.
{"formula": "Ni9S8", "space_group": "C222", "property": "electric field gradients and quadrupole couplings", "method": {"name": "r²SCAN", "program": "our DFT code", "known_error": "In our tests on 74 crystals, 83 quadrupole couplings of various elements lay typically 10% from the measured ones, and within 25% four times in five, though small ones can be far off."}, "notes": ["The gradients are for atoms at rest. Vzz is the tensor's principal value of largest size. A coupling is the size of eQVzz/h, for the isotope's tabulated quadrupole moment Q (Stone, IAEA, INDC(NDS)-0833, 2021). A site's number counts its element's sites in the structure's order."], "caution": "Some of these results are doubtful; see the notes after them.", "structure": {"cell": {"a": 9.213, "b": 11.081, "c": 9.308}, "sites": [["Ni", "2a", 0, 0, 0], ["Ni", "2c", 0.5, 0, 0.5], ["Ni", "4e", 0.2783, 0, 0], ["Ni", "4h", 0, 0.2636, 0.5], ["Ni", "4j", 0, 0.5, 0.2151], ["Ni", "4k", 0.25, 0.25, 0.7301], ["Ni", "8l", 0.1258, 0.0875, 0.3736], ["Ni", "8l", 0.1265, 0.3171, 0.1218], ["S", "8l", 0.1184, 0.3486, 0.8803], ["S", "8l", 0.1195, 0.1211, 0.6138], ["S", "8l", 0.1322, 0.1164, 0.1342], ["S", "8l", 0.1326, 0.3846, 0.3607]], "relaxed_in": "r²SCAN", "starting_structure": "a calculated one from the Materials Project"}, "values": {"sites": {"Ni1": {"Vzz_1e21_V_per_m2": -1.56, "asymmetry": 0.5, "isotope": "61Ni", "quadrupole_coupling_size_MHz": 6.12, "highest_NQR_line_MHz": 3.18}, "Ni2": {"Vzz_1e21_V_per_m2": -3.34, "asymmetry": 0.53, "isotope": "61Ni", "quadrupole_coupling_size_MHz": 13.1, "highest_NQR_line_MHz": 6.85}, "Ni3": {"Vzz_1e21_V_per_m2": 5.36, "asymmetry": 0.21, "isotope": "61Ni", "quadrupole_coupling_size_MHz": 21.0, "highest_NQR_line_MHz": 10.6}, "Ni4": {"Vzz_1e21_V_per_m2": 1.67, "asymmetry": 0.9, "isotope": "61Ni", "quadrupole_coupling_size_MHz": 6.53, "highest_NQR_line_MHz": 3.68}, "Ni5": {"Vzz_1e21_V_per_m2": 4.65, "asymmetry": 0.6, "isotope": "61Ni", "quadrupole_coupling_size_MHz": 18.2, "highest_NQR_line_MHz": 9.64}, "Ni6": {"Vzz_1e21_V_per_m2": -1.6, "asymmetry": 0.3, "isotope": "61Ni", "quadrupole_coupling_size_MHz": 6.28, "highest_NQR_line_MHz": 3.19}, "Ni7": {"Vzz_1e21_V_per_m2": -4.39, "asymmetry": 0.2, "isotope": "61Ni", "quadrupole_coupling_size_MHz": 17.2, "highest_NQR_line_MHz": 8.66}, "Ni8": {"Vzz_1e21_V_per_m2": -5.8, "asymmetry": 0.6, "isotope": "61Ni", "quadrupole_coupling_size_MHz": 22.7, "highest_NQR_line_MHz": 12.0}, "S1": {"Vzz_1e21_V_per_m2": -2.46, "asymmetry": 0.72, "Vzz_axis": "at 62° to its shortest bond (to Ni)", "isotope": "33S", "quadrupole_coupling_size_MHz": 4.13, "highest_NQR_line_MHz": 2.24}, "S2": {"Vzz_1e21_V_per_m2": -1.97, "asymmetry": 0.76, "Vzz_axis": "at 79° to its shortest bond (to Ni)", "isotope": "33S", "quadrupole_coupling_size_MHz": 3.31, "highest_NQR_line_MHz": 1.81}, "S3": {"Vzz_1e21_V_per_m2": -3.58, "asymmetry": 0.74, "Vzz_axis": "at 79° to its shortest bond (to Ni)", "isotope": "33S", "quadrupole_coupling_size_MHz": 6.01, "highest_NQR_line_MHz": 3.27}, "S4": {"Vzz_1e21_V_per_m2": -3.68, "asymmetry": 0.38, "Vzz_axis": "at 60° to its shortest bond (to Ni)", "isotope": "33S", "quadrupole_coupling_size_MHz": 6.18, "highest_NQR_line_MHz": 3.16}}}, "ground_state": {"method": "r²SCAN", "program": "our DFT code", "energy_above_hull_meV_per_atom": 17, "magnetic_order": "none"}, "notes_on_the_results": {"notes": ["By Löwdin's projections, S1's p orbital along the axis of Vzz holds 1.58 electrons, and the two across it 1.52 each on average; S3's p orbital along the axis of Vzz holds 1.59 electrons, and the two across it 1.52 each on average; S4's p orbital along the axis of Vzz holds 1.61 electrons, and the two across it 1.51 each on average. These counts move charge from anions to cations, so they compare only between sites with like neighbours, and to about 0.03 electron. In our tests an imbalance of under 0.2 electron followed the gradient poorly.", "The gradient at Ni1, Ni2, Ni3, Ni4, Ni5, Ni6, Ni7 and Ni8 is less sure than the known error says. In our repeats of gradients over 0.3 × 10²¹ V/m² that passed our other checks, our DFT code's and VASP's sizes differed by over a quarter at 17 of 48 sites of Ni and 12 of 44 of Ir, against 4% of all others.", "At Ni1, Ni2, Ni3, Ni4, Ni5, Ni6, Ni7 and Ni8, a coarser mesh of k-points may change the gradient by up to a quarter, or by 0.04 × 10²¹ V/m² where it is small.", "Where the asymmetry is near 1, Vzz's sign and axis say little."]}, "run_times": {"this_property": ["Our DFT code, r²SCAN single point with electric field gradients, 2 runs (34 atoms): 25 s (128 k-points) and 33 s (240 k-points) on 16 vCPUs (AMD EPYC).", "Our DFT code, r²SCAN single point (34 atoms, 192 k-points): 3.3 min on 16 vCPUs (Intel Xeon).", "Together these used 69 vCPU-minutes."]}}